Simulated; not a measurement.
{"formula": "Pb4VSb3O13", "space_group": "Cm", "property": "electric field gradients and quadrupole couplings", "method": {"name": "r²SCAN+U (U = 1 eV on V)", "program": "dft", "known_error": "In our tests on 74 crystals, none a known magnet or with a U, 83 quadrupole couplings lay typically 10% from the measured ones, but small ones can be far off, and in four salts with nearly degenerate d orbitals Fe's Mössbauer splittings were mostly 1.6 to 3 times too large."}, "notes": ["The gradients are for atoms at rest. Vzz is the tensor's principal value of largest size. A coupling is the size of eQVzz/h, for the isotope's tabulated quadrupole moment Q (Stone, IAEA, INDC(NDS)-0833, 2021). A site's number counts its element's sites in the structure's order.", "Spin–orbit coupling is left out, which can move the gradients at and beside Pb and Sb. In our tests it moved some heavy elements' by next to nothing, and Bi's in Bi₂Se₃ by over half.", "We haven't compared a gradient at Pb1, Pb2 and Pb3 with measurement, so the known error doesn't cover it.", "The gradients are those of the magnetic state, whose order, uneven filling of the orbitals or slight distortion can give a site a gradient or an asymmetry that the structure's symmetry forbids. Where it makes a site's atoms differ, the largest is given. An NQR line leaves out the hyperfine field of that order, which would split it.", "The remaining notes are on the crystal's structure and ground state.", "In our tests on oxides, the gap in r²SCAN with a U missed measured ones by 0.5 eV on average, and was about as often too wide as too narrow.", "r²SCAN+U can choose the wrong magnetic order, or give one to a crystal that really has none.", "With a U, an order of the d orbitals can distort a crystal far more than it really does."], "caution": "Some of these results are doubtful; see the notes after them.", "structure": {"cell": {"a": 12.77, "b": 7.448, "c": 7.435, "beta": 124.81}, "sites": [["Pb", "2a", 0, 0, 0], ["Pb", "2a", 0.0026, 0, 0.4964], ["Pb", "4b", 0.247, 0.2472, 0.4947], ["V", "2a", 0.5005, 0, 0.9972], ["Sb", "2a", 0.5003, 0, 0.4998], ["Sb", "4b", 0.2498, 0.2506, 0.998], ["O", "2a", 0.1779, 0, 0.9251], ["O", "2a", 0.4287, 0, 0.6705], ["O", "2a", 0.5747, 0, 0.3315], ["O", "2a", 0.8197, 0, 0.0695], ["O", "2a", 0.8761, 0, 0.6209], ["O", "4b", 0.1232, 0.3036, 0.6808], ["O", "4b", 0.1278, 0.3051, 0.0699], ["O", "4b", 0.372, 0.1993, 0.9242], ["O", "4b", 0.3761, 0.1983, 0.3186]], "relaxed_in": "r²SCAN+U (U = 1 eV on V)", "starting_structure": "a guess, made by putting other elements into another crystal's structure, and relaxing or resizing it with learned potentials"}, "values": {"sites": {"Pb1": {"Vzz_1e21_V_per_m2": -16.1, "asymmetry": 0.12}, "Pb2": {"Vzz_1e21_V_per_m2": -27.5, "asymmetry": 0.08}, "Pb3": {"Vzz_1e21_V_per_m2": -14.9, "asymmetry": 0.57}, "V": {"Vzz_1e21_V_per_m2": -6.22, "asymmetry": 1.0, "isotope": "51V", "quadrupole_coupling_size_MHz": 7.83, "highest_NQR_line_MHz": 1.5}, "Sb1": {"Vzz_1e21_V_per_m2": -15.2, "asymmetry": 0.04, "Vzz_axis": "towards a neighbouring O", "isotope": "121Sb", "quadrupole_coupling_size_MHz": 199, "highest_NQR_line_MHz": 59.8}, "Sb2": {"Vzz_1e21_V_per_m2": -12.6, "asymmetry": 0.07, "Vzz_axis": "towards a neighbouring O", "isotope": "121Sb", "quadrupole_coupling_size_MHz": 165, "highest_NQR_line_MHz": 49.5}, "O1": {"Vzz_1e21_V_per_m2": 8.94, "asymmetry": 0.69, "isotope": "17O", "quadrupole_coupling_size_MHz": 5.53, "highest_NQR_line_MHz": 1.54}, "O2": {"Vzz_1e21_V_per_m2": 9.31, "asymmetry": 0.26, "isotope": "17O", "quadrupole_coupling_size_MHz": 5.77, "highest_NQR_line_MHz": 1.71}, "O3": {"Vzz_1e21_V_per_m2": 9.09, "asymmetry": 0.35, "isotope": "17O", "quadrupole_coupling_size_MHz": 5.63, "highest_NQR_line_MHz": 1.65}, "O4": {"Vzz_1e21_V_per_m2": 9.36, "asymmetry": 0.5, "isotope": "17O", "quadrupole_coupling_size_MHz": 5.79, "highest_NQR_line_MHz": 1.66}, "O5": {"Vzz_1e21_V_per_m2": 0.56, "asymmetry": 0.03, "isotope": "17O", "quadrupole_coupling_size_MHz": 0.347, "highest_NQR_line_MHz": 0.104}, "O6": {"Vzz_1e21_V_per_m2": 9.48, "asymmetry": 0.51, "isotope": "17O", "quadrupole_coupling_size_MHz": 5.87, "highest_NQR_line_MHz": 1.68}, "O7": {"Vzz_1e21_V_per_m2": 8.7, "asymmetry": 0.12, "isotope": "17O", "quadrupole_coupling_size_MHz": 5.39, "highest_NQR_line_MHz": 1.61}, "O8": {"Vzz_1e21_V_per_m2": 8.65, "asymmetry": 0.26, "isotope": "17O", "quadrupole_coupling_size_MHz": 5.35, "highest_NQR_line_MHz": 1.59}, "O9": {"Vzz_1e21_V_per_m2": 9.02, "asymmetry": 0.68, "isotope": "17O", "quadrupole_coupling_size_MHz": 5.59, "highest_NQR_line_MHz": 1.56}}}, "ground_state": {"method": "r²SCAN+U", "program": "dft", "energy_above_hull_meV_per_atom": 0, "magnetic_order": "antiferromagnetic", "kind_of_order_is_decided_in_this_method": false}, "notes_on_the_results": {"notes": ["By Löwdin's projections, Sb1's p orbital along the axis of Vzz holds 0.59 electrons, and the two across it 0.58 each on average; Sb2's p orbital along the axis of Vzz holds 0.59 electrons, and the two across it 0.58 each on average. These counts move charge from anions to cations, so they compare only between sites with like neighbours, and to about 0.03 electron. In our tests an imbalance of under 0.2 electron followed the gradient poorly.", "Where the asymmetry is near 1, Vzz's sign and axis say little.", "The remaining notes are on the crystal's structure and ground state.", "The crystal's structure is within 0.1 Å of space group R3m.", "The crystal's relaxation began in space group R3m with 21 atoms in the primitive cell, and didn't keep that symmetry.", "The magnetic order is undecided, since the lowest states are too close to rank with confidence.", "The electrons with a U may settle in several states, and this is the lowest that a search found in this cell."]}, "run_times": {"this_property": ["r²SCAN+U single point with electric field gradients, 2 runs (42 atoms, spin-polarised): 2.9 min (98 k-points) and 5.3 min (192 k-points) on 16 vCPUs (Intel Xeon).", "r²SCAN+U single point (42 atoms, 192 k-points, spin-polarised): 8.0 min on 16 vCPUs (Intel Xeon).", "Together these used 4.3 vCPU-hours."]}}